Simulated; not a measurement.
{"molecule": "AuMe(CNMe)", "what": "How methyl(methyl isocyanide)gold ionises, takes up an electron and breaks into ions, in the gas", "formula": "C3H6AuN", "ligands": {"Me": "methyl", "CNMe": "methyl isocyanide"}, "about": "Each species is calculated as one molecule in vacuum, in its lowest form found. Molecules are chosen to fill series, and some have never been made.", "series": ["The ions of AuMeL (L neutral), in the gas", "Ions by the loss of Me from AuMeL (L neutral), in the gas", "Ions by the loss of L from AuMeL (L neutral), in the gas"], "method": {"program": "PySCF 2.15.1, with density fitting. Our own code converges most of its orbitals, by direct minimisation, moves the atoms, and does some of its sums in a faster order.", "structures": "Relaxed in ωB97X-D3(BJ) and def2-TZVP (def2-SVP on C and H past 12 atoms), with core potentials beyond Kr, and with diffuse s and p functions for an anion. Differences of its forces gave the harmonic vibrations. Hirshfeld's charges and spins rest on spherical, spin-restricted Hartree–Fock atoms in their ground configurations, with fractional fillings.", "search": "A neutral's shapes, conformers and spins were searched with the learned potential OrbMol-v2, and then with DFT. Each ion was relaxed in its likely spins, first in def2-SVP, from the neutral's structure, from forms that the potential proposed and, with up to 8 atoms, from stretched and bent ones. It's the lowest form that any start reached, even if its bonds changed. Other isomers weren't searched for, and may lie lower.", "energies": "Differences of single points on those structures, with all electrons and scalar relativity (X2C), in x2c-TZVPPall with diffuse s, p and d functions (on H, x2c-TZVPall with a diffuse s). Each electronic state is the lowest found in ωB97X-D3(BJ), and the other methods start from it. Open shells are unrestricted, and so is a singlet where that was found to lower it. The main method is ωB97M-V, whose VV10 term is added after convergence, and B2GP-PLYP is a double hybrid. Each species has the spin that is lowest in ωB97M-V, unless all three other functionals put another lower. PBE0, and r²SCAN more so, tend to spread a hole or an extra electron too widely, which makes such ions too stable. An anion counts only if it holds its electron, in ωB97M-V and at its own structure, since the energy of one that doesn't depends on the basis.", "CCSD(T)": "On BHandHLYP's determinant of the same state, in x2c-QZVPPall with diffuse s to f functions (on H, x2c-TZVPPall with diffuse s and p). The empty orbitals are cut to the natural ones with fillings over about 10⁻⁴, and MP2 adds the rest. The valence is correlated, with the outer core of groups 1 to 12 and the filled d shell of groups 13 and 14. It isn't extrapolated to a complete basis.", "shared_terms": "Every method's value includes the same spin–orbit shift, from two-component X2C with Boettger's screening, in a split-valence basis, with 30% exact and 70% non-collinear Slater exchange, whose spin part is scaled where a transition metal's spin would otherwise change. In tests that scaling itself lowered a state by up to 0.14 eV (2% of an ionisation energy), and which states had it isn't recorded. The shift can also miss much of a degenerate level's lowering, which matters most in small radicals of heavy metals. Adiabatic values and thresholds are for 0 K, with the same unscaled zero-point energies. Vertical ones have none. An affinity is positive where the anion lies below the neutral.", "neutrals_whose_search_was_refined_in_PBE0-D3(BJ)_in_dft": ["AuMe(CNMe)", "CH3", "AuMe", "CNMe"]}, "checks_against_measurements": ["On 24 measured vertical ionisation energies of transition metals' compounds (d⁰ and d¹⁰ halides and oxides, metallocenes and two carbonyls), ωB97M-V is off by a mean of 0.22 eV (2.3%), which passes the limit of 5% that was set beforehand, as do its trends. It had no case like this one, so this counts as unchecked.", "On 23 measured adiabatic ionisation energies of transition metals' compounds (small oxides, carbonyls, Cp compounds and three monofluorides), ωB97M-V is off by a mean of 0.22 eV (2.9%), which passes the limit of 5% that was set beforehand, as do its trends. It had no case like this one, so this counts as unchecked.", "On 36 measured adiabatic electron affinities of transition metals' compounds (mostly oxides and carbonyls, with only two halides), ωB97M-V is off by a mean of 0.20 eV (9.8%), which passes the limit of 12% that was set beforehand, as do its trends. It had no case like this one, so this counts as unchecked.", "On 14 measured vertical detachment energies (two thirds of them of metal halides' closed-shell anions), ωB97M-V is off by a mean of 0.13 eV (2.7%), but that is too few to judge. It gave no value for 1 more. Its mean signed error is -2.0%, and its largest is 0.22 eV. Its differences between related molecules are 17% off, and 5 of the 5 that are clearly not zero have the right sign. The other methods' mean errors are PBE0-D3(BJ) 11.1% on 14, r²SCAN-D4 15.0% on 14, B2GP-PLYP-D3(BJ) 5.4% on 14, CCSD(T) 1.2% on 14.", "On 16 measured thresholds of dissociative ionisation (of halomethanes, three hydrides and three carbonyls), ωB97M-V is off by a mean of 0.25 eV (2.1%), which passes the limit of 3% that was set beforehand, as do its trends. It had no case like this one, so this counts as unchecked.", "Vertical affinities and the other thresholds have no check of their own."], "check_of_the_search": "120 of these molecules, of up to 25 atoms, were drawn at random and calculated again from other starts, with twice the search. Of 63 main-group ones, 59 kept their ionisation energies and adiabatic affinity within 0.05 eV (about 0.5% of an ionisation energy), and in 1 a value changed by over 0.2 eV or only one search found the ion. Of 57 with a transition metal, 54 kept their ionisation energies and adiabatic affinity within 0.05 eV (about 0.5% of an ionisation energy), and in none a value changed by over 0.2 eV or only one search found the ion.", "check_in_a_second_code": "Psi4 1.11 repeated ωB97M-V's single points for 56 small molecules drawn at random, from its own first guess and with no search for the electronic state. Of 99 adiabatic ionisation energies and affinities, 88 agree within 0.02 eV (about 0.2% of an ionisation energy, or 1% of an affinity), and 9 differ by over 0.1 eV. In 8 of those Psi4's total energies are the higher, as they would be if it stopped in a higher state. The median difference is 0.3 meV. ", "ionisation": {"vertical_ionisation_energy": {"eV": {"ωB97M-V": 8.41, "PBE0-D3(BJ)": 8.45, "r²SCAN-D4": 8.53, "B2GP-PLYP-D3(BJ)": 8.57, "CCSD(T)": 8.63}, "agreement": "They agree on its sign, and span 0.22 eV (3% of ωB97M-V's).", "of_which_eV": {"spin–orbit": 0.0}}, "adiabatic_ionisation_energy": {"eV": {"ωB97M-V": 8.19, "PBE0-D3(BJ)": 8.26, "r²SCAN-D4": 8.34, "B2GP-PLYP-D3(BJ)": 8.35, "CCSD(T)": 8.38}, "agreement": "They agree on its sign, and span 0.19 eV (2% of ωB97M-V's).", "of_which_eV": {"zero-point": -0.07, "spin–orbit": 0.03}}, "the_ion's_relaxation_from_the_neutral's_structure_in_ωB97M-V_eV": -0.19, "the_orbital_that_is_emptied_in_ωB97M-V": {"percent_on": {"C 2p": 47, "Au 6s": 32, "Au 5d": 14}, "rms_radius_Å": 1.6, "without_that_electron_it_is_a": "doublet"}}, "attachment": {"adiabatic_electron_affinity": {"eV": {"ωB97M-V": 0.05, "PBE0-D3(BJ)": 0.15, "r²SCAN-D4": 0.22, "B2GP-PLYP-D3(BJ)": -0.01, "CCSD(T)": 0.08}, "agreement": "They leave its sign open, as one is within 0.05 eV of zero, and span 0.23 eV.", "of_which_eV": {"zero-point": 0.08, "spin–orbit": -0.02}}, "anion's_vertical_detachment_energy": {"eV": {"ωB97M-V": 1.06, "PBE0-D3(BJ)": 1.17, "r²SCAN-D4": 1.15, "B2GP-PLYP-D3(BJ)": 0.99, "CCSD(T)": 1.01}, "agreement": "They agree on its sign, and span 0.18 eV (17% of ωB97M-V's).", "of_which_eV": {"spin–orbit": 0.0}}, "the_extra_electron's_orbital_in_the_relaxed_anion_in_ωB97M-V": {"percent_on": {"C 2p": 66, "N 2p": 10, "Au 5d": 5, "C 2s": 4, "beyond the free atoms' filled and partly filled shells": 6}, "rms_radius_Å": 2.1, "without_that_electron_it_is_a": "singlet"}, "notes": ["At the neutral's structure, AuMe(CNMe)⁻ isn't bound in these calculations, so no vertical affinity is given.", "With its dipole of 7.6 D in ωB97M-V, the neutral probably does hold an electron at its own structure, in a diffuse orbital, by up to a few tenths of an eV."]}, "breaking": {"a_threshold_is": "The least energy that an electron has to bring, for two parts at rest in their lowest forms. An ion can appear later than that, since no barrier or rate of breaking is calculated, and attachment happens only at the molecule's resonances, which aren't calculated either. A negative threshold means that the step gives out energy. To break a bond into neutrals or an ion pair, an electron usually has to excite the molecule first, which can take several eV more than the energy given. Only the breaks that are listed were calculated, and another, such as one within a ligand or the loss of H2 or HX, may need less.", "breaks": [{"parts": [{"species": "Au(CNMe)", "name": "(methyl isocyanide)gold", "spins": {"Au(CNMe)": "doublet", "Au(CNMe)⁺": "singlet", "Au(CNMe)⁻": "singlet"}, "in_ωB97M-V_eV": {"adiabatic ionisation energy": 6.18, "adiabatic electron affinity, to Au(CNMe)⁻ (as loosely held pieces)": 1.57}, "notes": ["Au(CNMe)⁻ has 1 stretched or broken Au–C bond (6.01 Å). Without the long bond, its pieces are Au (Hirshfeld charge -0.84) and C2H3N (Hirshfeld charge -0.16).", "In the search's def2-SVP, the lowest form with the neutral's bonds is a triplet 1.5 eV higher, which may not be a minimum."]}, {"species": "CH3", "name": "methyl radical", "spins": {"CH3": "doublet", "CH3⁺": "singlet", "CH3⁻": "singlet"}, "in_ωB97M-V_eV": {"adiabatic ionisation energy": 9.74, "adiabatic electron affinity": 0.05}}], "thresholds": [{"bond dissociation energy at 0 K": "AuMe(CNMe) → Au(CNMe) + CH3", "eV": {"ωB97M-V": 3.48, "PBE0-D3(BJ)": 3.45, "r²SCAN-D4": 3.34, "B2GP-PLYP-D3(BJ)": 3.5, "CCSD(T)": 3.48}, "agreement": "They agree on its sign, and span 0.16 eV (5% of ωB97M-V's).", "of_which_eV": {"zero-point": -0.2, "spin–orbit": 0.04}}, {"dissociative ionisation": "e⁻ + AuMe(CNMe) → Au(CNMe)⁺ + CH3 + 2 e⁻", "eV": {"ωB97M-V": 9.66, "PBE0-D3(BJ)": 9.78, "r²SCAN-D4": 9.9, "B2GP-PLYP-D3(BJ)": 9.82, "CCSD(T)": 9.82}, "agreement": "They agree on its sign, and span 0.24 eV (2% of ωB97M-V's).", "of_which_eV": {"zero-point": -0.16, "spin–orbit": 0.06}, "dissociation_energy_of_AuMe(CNMe)⁺_into_these_in_ωB97M-V_eV": 1.47}, {"dissociative ionisation": "e⁻ + AuMe(CNMe) → Au(CNMe) + CH3⁺ + 2 e⁻", "eV": {"ωB97M-V": 13.22, "PBE0-D3(BJ)": 13.44, "r²SCAN-D4": 13.49, "B2GP-PLYP-D3(BJ)": 13.27, "CCSD(T)": 13.28}, "agreement": "They agree on its sign, and span 0.27 eV (2% of ωB97M-V's).", "of_which_eV": {"zero-point": -0.16, "spin–orbit": 0.04}, "dissociation_energy_of_AuMe(CNMe)⁺_into_these_in_ωB97M-V_eV": 5.03}, {"dissociative attachment": "e⁻ + AuMe(CNMe) → Au(CNMe)⁻ (as loosely held pieces) + CH3", "eV": {"ωB97M-V": 1.91, "PBE0-D3(BJ)": 1.89, "r²SCAN-D4": 1.83, "B2GP-PLYP-D3(BJ)": 1.78, "CCSD(T)": 1.59}, "agreement": "They agree on its sign, and span 0.32 eV (17% of ωB97M-V's).", "of_which_eV": {"zero-point": -0.22, "spin–orbit": 0.12}, "dissociation_energy_of_AuMe(CNMe)⁻_into_these_in_ωB97M-V_eV": 1.96}, {"dissociative attachment": "e⁻ + AuMe(CNMe) → Au(CNMe) + CH3⁻", "eV": {"ωB97M-V": 3.43, "PBE0-D3(BJ)": 3.52, "r²SCAN-D4": 3.47, "B2GP-PLYP-D3(BJ)": 3.55, "CCSD(T)": 3.42}, "agreement": "They agree on its sign, and span 0.13 eV (4% of ωB97M-V's).", "of_which_eV": {"zero-point": -0.23, "spin–orbit": 0.04}, "dissociation_energy_of_AuMe(CNMe)⁻_into_these_in_ωB97M-V_eV": 3.48}, {"ion pair": "e⁻ + AuMe(CNMe) → Au(CNMe)⁺ + CH3⁻ + e⁻", "eV": {"ωB97M-V": 9.6, "PBE0-D3(BJ)": 9.86, "r²SCAN-D4": 10.03, "B2GP-PLYP-D3(BJ)": 9.86, "CCSD(T)": 9.77}, "agreement": "They agree on its sign, and span 0.43 eV (4% of ωB97M-V's).", "of_which_eV": {"zero-point": -0.19, "spin–orbit": 0.06}}]}, {"parts": [{"species": "AuMe", "name": "methylgold", "spins": {"AuMe": "singlet", "AuMe⁺": "doublet", "AuMe⁻": "doublet"}, "in_ωB97M-V_eV": {"adiabatic ionisation energy": 9.2, "adiabatic electron affinity": 0.57}}, {"species": "CNMe", "name": "methyl isocyanide", "spins": {"CNMe": "singlet", "CNMe⁺": "doublet", "CNMe⁻": "doublet"}, "in_ωB97M-V_eV": {"adiabatic ionisation energy": 11.43, "adiabatic electron affinity, to CNMe⁻ (as loosely held pieces)": -0.23}, "notes": ["CNMe⁻ has 1 stretched or broken N–C bond (3.40 Å). Without the long bond, its pieces are CN (Hirshfeld charge -0.92) and CH3 (Hirshfeld charge -0.08).", "In the search's def2-SVP, the lowest form with the neutral's bonds is a doublet 0.9 eV higher, which may not be a minimum."]}], "thresholds": [{"bond dissociation energy at 0 K": "AuMe(CNMe) → AuMe + CNMe", "eV": {"ωB97M-V": 1.81, "PBE0-D3(BJ)": 1.93, "r²SCAN-D4": 1.99, "B2GP-PLYP-D3(BJ)": 1.89, "CCSD(T)": 1.78}, "agreement": "They agree on its sign, and span 0.21 eV (12% of ωB97M-V's).", "of_which_eV": {"zero-point": -0.06, "spin–orbit": 0.09}}, {"dissociative ionisation": "e⁻ + AuMe(CNMe) → AuMe⁺ + CNMe + 2 e⁻", "eV": {"ωB97M-V": 11.01, "PBE0-D3(BJ)": 11.26, "r²SCAN-D4": 11.45, "B2GP-PLYP-D3(BJ)": 11.36, "CCSD(T)": 11.26}, "agreement": "They agree on its sign, and span 0.44 eV (4% of ωB97M-V's).", "of_which_eV": {"zero-point": -0.08, "spin–orbit": 0.05}, "dissociation_energy_of_AuMe(CNMe)⁺_into_these_in_ωB97M-V_eV": 2.82}, {"dissociative ionisation": "e⁻ + AuMe(CNMe) → AuMe + CNMe⁺ + 2 e⁻", "eV": {"ωB97M-V": 13.25, "PBE0-D3(BJ)": 13.12, "r²SCAN-D4": 13.05, "B2GP-PLYP-D3(BJ)": 13.15, "CCSD(T)": 13.04}, "agreement": "They agree on its sign, and span 0.21 eV (2% of ωB97M-V's).", "of_which_eV": {"zero-point": -0.05, "spin–orbit": 0.09}, "dissociation_energy_of_AuMe(CNMe)⁺_into_these_in_ωB97M-V_eV": 5.06}, {"dissociative attachment": "e⁻ + AuMe(CNMe) → AuMe⁻ + CNMe", "eV": {"ωB97M-V": 1.25, "PBE0-D3(BJ)": 1.32, "r²SCAN-D4": 1.32, "B2GP-PLYP-D3(BJ)": 1.34, "CCSD(T)": 1.18}, "agreement": "They agree on its sign, and span 0.16 eV (13% of ωB97M-V's).", "of_which_eV": {"zero-point": -0.11, "spin–orbit": 0.07}, "dissociation_energy_of_AuMe(CNMe)⁻_into_these_in_ωB97M-V_eV": 1.3}, {"dissociative attachment": "e⁻ + AuMe(CNMe) → AuMe + CNMe⁻ (as loosely held pieces)", "eV": {"ωB97M-V": 2.05, "PBE0-D3(BJ)": 2.25, "r²SCAN-D4": 2.08, "B2GP-PLYP-D3(BJ)": 2.06, "CCSD(T)": 1.94}, "agreement": "They agree on its sign, and span 0.31 eV (15% of ωB97M-V's).", "of_which_eV": {"zero-point": -0.31, "spin–orbit": 0.09}, "dissociation_energy_of_AuMe(CNMe)⁻_into_these_in_ωB97M-V_eV": 2.1}, {"ion pair": "e⁻ + AuMe(CNMe) → AuMe⁺ + CNMe⁻ (as loosely held pieces) + e⁻", "eV": {"ωB97M-V": 11.24, "PBE0-D3(BJ)": 11.58, "r²SCAN-D4": 11.55, "B2GP-PLYP-D3(BJ)": 11.53, "CCSD(T)": 11.42}, "agreement": "They agree on its sign, and span 0.34 eV (3% of ωB97M-V's).", "of_which_eV": {"zero-point": -0.33, "spin–orbit": 0.05}}]}], "notes": ["In ωB97M-V the lowest dissociative ionisation here is e⁻ + AuMe(CNMe) → Au(CNMe)⁺ + CH3 + 2 e⁻, at 9.66 eV. It's the lowest in the other methods too.", "In ωB97M-V the lowest dissociative attachment here is e⁻ + AuMe(CNMe) → AuMe⁻ + CNMe, at 1.25 eV. It's the lowest in the other methods too."]}, "structures": [{"species": "AuMe(CNMe)", "spin": "singlet", "in_ωB97X-D3(BJ)": {"parts": [{"part": "Au", "count": 1, "Hirshfeld_charge_e": 0.14}, {"part": "Me", "count": 1, "distances_Å": {"Au–C": 2.054}, "Hirshfeld_charge_e": -0.3}, {"part": "CNMe", "count": 1, "distances_Å": {"Au–C": 1.989}, "Hirshfeld_charge_e": 0.15}], "angles_degrees": {"C–Au–C": [180]}, "zero_point_energy_eV": 2.277, "atoms_Å": "Au 0.000 0.000 0.000; C 1.625 -0.388 -1.195; H 2.530 0.084 -0.799; H 1.818 -1.463 -1.268; H 1.471 -0.009 -2.210; C -1.574 0.380 1.154; N -2.490 0.603 1.824; C -3.616 0.877 2.651; H -3.839 1.943 2.613; H -4.474 0.309 2.289; H -3.389 0.585 3.676"}}, {"species": "AuMe(CNMe)⁺", "spin": "doublet", "⟨S²⟩_in_ωB97M-V": 0.76, "starts_relaxed": {"by the learned potential": 26, "by DFT": 2}, "in_ωB97X-D3(BJ)": {"parts": [{"part": "Au", "count": 1, "Hirshfeld_charge_e": 0.51, "Hirshfeld_spin": 0.43}, {"part": "Me", "count": 1, "distances_Å": {"Au–C": 2.13}, "Hirshfeld_charge_e": 0.16, "Hirshfeld_spin": 0.56}, {"part": "CNMe", "count": 1, "distances_Å": {"Au–C": 2.041}, "Hirshfeld_charge_e": 0.34, "Hirshfeld_spin": 0.02}], "angles_degrees": {"C–Au–C": [180]}, "zero_point_energy_eV": 2.212, "atoms_Å": "Au 0.000 0.000 0.000; C 1.404 -0.603 -1.484; H 1.003 -1.568 -1.792; H 1.320 0.203 -2.212; H 2.333 -0.634 -0.913; C -1.345 0.579 1.421; N -2.099 0.906 2.219; C -3.043 1.315 3.218; H -2.582 1.195 4.198; H -3.300 2.359 3.043; H -3.928 0.686 3.134"}}, {"species": "AuMe(CNMe)⁻", "spin": "doublet", "⟨S²⟩_in_ωB97M-V": 0.76, "starts_relaxed": {"by the learned potential": 22, "by DFT": 2}, "in_ωB97X-D3(BJ)": {"parts": [{"part": "Au", "count": 1, "Hirshfeld_charge_e": 0.01, "Hirshfeld_spin": 0.14}, {"part": "Me", "count": 1, "distances_Å": {"Au–C": 2.089}, "Hirshfeld_charge_e": -0.43, "Hirshfeld_spin": 0.03}, {"part": "CNMe", "count": 1, "distances_Å": {"Au–C": 2.022}, "Hirshfeld_charge_e": -0.58, "Hirshfeld_spin": 0.83}], "angles_degrees": {"C–Au–C": [178]}, "zero_point_energy_eV": 2.193, "atoms_Å": "Au 0.000 0.000 0.000; C 0.936 -0.976 -1.593; H 0.477 -1.955 -1.788; H 0.863 -0.398 -2.525; H 2.004 -1.155 -1.406; C -0.855 0.923 1.583; N -1.757 1.596 2.092; C -2.904 2.076 1.297; H -2.946 3.170 1.344; H -2.827 1.759 0.248; H -3.834 1.688 1.728"}}], "run_times": ["ωB97X-D3(BJ) relaxations of a neutral species, with its vibrations, and its single points in four functionals and with spin–orbit coupling, and its ions at that structure, its Hartree–Fock orbitals and its dipole in small fields, in PySCF (11 atoms): 461 s on 8 vCPUs (Intel Xeon).", "CCSD(T) in a quadruple-zeta basis, in PySCF, 10 runs (7 to 11 atoms): 111 to 2,726 s each on 16 vCPUs (AMD EPYC, Intel Xeon).", "search over the ions' shapes, conformers and spins, with the learned potential OrbMol-v2, 5 runs (4 to 11 atoms): 14 to 36 s each on 4 vCPUs (AMD EPYC, Intel Xeon).", "ωB97X-D3(BJ) relaxations of a cation, with its vibrations, and its single points in four functionals and with spin–orbit coupling, in PySCF (11 atoms): 534 s on 8 vCPUs (AMD EPYC).", "ωB97X-D3(BJ) relaxations of an anion, with its vibrations, and its single points in four functionals and with spin–orbit coupling, in PySCF (11 atoms): 1,006 s on 8 vCPUs (AMD EPYC).", "search over shapes, conformers and spins, with the learned potential OrbMol-v2 (7 atoms): 31 s on 4 vCPUs (AMD EPYC).", "ωB97X-D3(BJ) relaxations of a neutral species, with its vibrations, and its single points in four functionals and with spin–orbit coupling, and its ions at that structure, its Hartree–Fock orbitals and its dipole in small fields, in PySCF, 4 runs (4 to 7 atoms): 35 to 967 s each on 4 vCPUs (AMD EPYC).", "ωB97X-D3(BJ) relaxations of a cation, with its vibrations, and its single points in four functionals and with spin–orbit coupling, in PySCF, 4 runs (4 to 7 atoms): 17 to 206 s each on 4 vCPUs (AMD EPYC, Intel Xeon).", "ωB97X-D3(BJ) relaxations of an anion, with its vibrations, and its single points in four functionals and with spin–orbit coupling, in PySCF, 4 runs (4 to 7 atoms): 29 to 552 s each on 4 vCPUs (AMD EPYC, Intel Xeon).", "CCSD(T) in a quadruple-zeta basis, in PySCF, 6 runs (4 to 6 atoms): 9 to 83 s each on 4 vCPUs (AMD EPYC, Intel Xeon).", "CCSD(T) in a quadruple-zeta basis, in PySCF, 3 runs (5 atoms): 111 to 429 s each on 8 vCPUs (AMD EPYC, Intel Xeon)."]}